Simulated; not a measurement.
{"formula": "K2SiP2", "space_group": "Ibam", "property": "effective masses", "method": {"name": "r²SCAN+rVV10 without spin–orbit coupling or phonons, as the bare bands' conductivity masses, averaged over each edge's carriers at 300 K", "program": "The DFT code and BoltzTraP2 26.3.1", "known_error": "In our tests against HSE06 with spin–orbit coupling, r²SCAN's mean masses were 8% off for the electrons of 12 semiconductors and 13% off for the holes of nine, which were mostly too light."}, "notes": ["A carrier's mass is the harmonic mean over directions.", "The distance to the next band is the least at one k-point, among the states within 0.1 eV of the edge.", "Coordinates of k are in the reciprocal axes of the conventional cell.", "The remaining notes are on the crystal's structure and ground state.", "The gap in r²SCAN+rVV10 is typically 20 to 30% too narrow, by our tests."], "values": {"electron_mass_mₑ": 0.76, "electron_masses_by_direction_mₑ": {"along c": 0.49, "along a": 0.78, "along b": 1.6}, "electron_density_of_states_mass_mₑ": 1.3, "effective_density_of_conduction_states_at_300_K_per_cm3": 3.8e+19, "conduction_bottom_at": "near k = (0, 0, 0.59)", "distance_to_the_next_conduction_band_eV": 0.17, "hole_mass_mₑ": 1.1, "hole_masses_by_direction_mₑ": {"along c": 0.46, "along b": 2.2, "along a": 8.1}, "hole_density_of_states_mass_mₑ": 1.8, "effective_density_of_valence_states_at_300_K_per_cm3": 5.9e+19, "valence_top_at": "zone-boundary point k = (0, 1, 0)", "distance_to_the_next_valence_band_eV": 0.86}, "structure": {"cell": {"a": 6.805, "b": 12.898, "c": 6.071}, "sites": [["K", "8j", 0.1603, 0.3536, 0], ["Si", "4a", 0, 0, 0.25], ["P", "8j", 0.1666, 0.0968, 0]], "relaxed_in": "r²SCAN+rVV10", "starting_structure": "a calculated one from the Materials Project"}, "ground_state": {"method": "r²SCAN+rVV10", "program": "dft", "energy_above_hull_meV_per_atom": 0, "magnetic_order": "none"}, "run_times": {"this_property": ["r²SCAN+rVV10 single point with band energies, 2 runs (10 atoms, 32 k-points): 7 s (bands at 1 k-point) and 9 s (bands at 48 k-points) on 4 vCPUs (AMD EPYC).", "r²SCAN+rVV10 single point with band energies, 5 runs (10 atoms, 32 k-points): from 9 s (bands at 148 k-points) to 12 s (bands at 280 k-points) on 16 vCPUs (AMD EPYC), summing to 51 s.", "BoltzTraP2, band interpolation and Boltzmann transport (10 atoms, 3 bands, 694 irreducible k-points): 20 s on 4 vCPUs (AMD EPYC).", "Together these used 16 vCPU-minutes."]}}